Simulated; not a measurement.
{"formula": "Sr", "space_group": "Fm-3m", "property": "relaxed structure and ground state", "method": {"name": "optB88-vdW", "program": "VASP 6.6.1", "in_general": "The crystal is relaxed with density functional theory in VASP, a plane-wave PAW code, using optB88-vdW, a nonlocal van der Waals functional, with spin. DFT starts from a learned potential's guess (PET-MAD or PET-OMat) where that lies near the starting structure, and from the starting structure too where the guess goes far. A few collinear magnetic orders are tried wherever a moment survives, and the relaxation keeps the starting symmetry unless such an order lowers it. All this is at 0 K, for perfectly ordered crystals, without zero-point energy, spin–orbit coupling or a Hubbard U. VASP gives the energies, forces and stresses, and our own optimiser moves the atoms and the cell, with the stress corrected for the finite cutoff."}, "values": {"volume_Å3_per_atom": 52.0, "density_g_per_cm3": 2.8, "formation_energy_eV_per_atom": 0.0, "band_gap_eV": 0.0, "magnetic_order": "none"}, "structure": {"cell": {"a": 5.925}, "sites": [["Sr", "4a", 0, 0, 0]], "relaxed_in": "optB88-vdW", "starting_structure": "a measured one from the Crystallography Open Database", "before_relaxation": {"space_group": "Fm-3m", "cell": {"a": 6.085}, "sites": [["Sr", "4a", 0, 0, 0]]}}, "measured": ["Measured at an unlisted temperature: a = 6.085 Å (Wyckoff, Crystal Structures, volume 1, 1963; COD 9008484). The relaxed volume is 7.7% smaller."], "notes_on_the_results": {"notes": ["Relaxed Sr: space group Fm-3m, 1 atom in the primitive cell, 52.00 Å³ per atom, 2.80 g/cm³", "Neighbours: Sr has 12 Sr at 4.19 Å [cuboctahedron].", "Formation energy: 0.000 eV per atom, from fcc Sr (space group Fm-3m).", "Magnetism: no moments survive from a start with parallel spins.", "Band gap (optB88-vdW): none, or under 0.05 eV, as the valence and conduction bands touch or nearly do. They are at most 0.04 eV apart, and the search goes no further. The density of states at the Fermi level, averaged over about 0.1 eV, is 0.74 per eV per atom."]}, "run_times": {"this_calculation": ["VASP, optB88-vdW single point (1 atom, 5×5×5 k-mesh, spin-polarised, light settings): 17 s on 16 vCPUs (AMD EPYC).", "The learned potential PET-OMat, finite-difference Hessian to precondition DFT's relaxation, 3 runs (1 atom): 9 s each on 4 vCPUs (Intel Xeon), summing to 27 s.", "VASP, optB88-vdW relaxation, 3 runs (1 atom): from 26 s (1,024 k-points, 3 steps) to 43 s (6×6×6 k-mesh, 5 steps) on 16 vCPUs (AMD EPYC), summing to 99 s.", "VASP, optB88-vdW single point with band energies (1 atom, 1,024 k-points, bands at 85 k-points): 20 s on 16 vCPUs (AMD EPYC).", "Together these used 38 vCPU-minutes."]}}